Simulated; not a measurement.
{"formula": "Na5CuO2Se", "space_group": "P4/mmm", "property": "effective masses", "method": {"name": "r²SCAN without spin–orbit coupling or phonons, as the bare bands' conductivity masses, averaged over each edge's carriers at 300 K", "program": "The DFT code and BoltzTraP2 26.3.1", "known_error": "We have no test on bands as narrow as its holes', whose masses depend strongly on the functional, and whose real carriers often hop as small polarons, while in our tests the electrons' masses of 12 semiconductors were 8% off HSE06's."}, "notes": ["A carrier's mass is the harmonic mean over directions.", "The distance to the next band is the least at one k-point, among the states within 0.1 eV of the edge.", "The remaining notes are on the crystal's structure and ground state.", "r²SCAN puts Cu's and Ag's filled d levels too high, so such a compound's gap is typically 0.6 to 1.1 eV too narrow, and can close."], "structure": {"cell": {"a": 4.581, "c": 8.166}, "sites": [["Na", "1a", 0, 0, 0], ["Na", "4i", 0, 0.5, 0.2463], ["Cu", "1b", 0, 0, 0.5], ["O", "2g", 0, 0, 0.2816], ["Se", "1c", 0.5, 0.5, 0]], "relaxed_in": "r²SCAN", "starting_structure": "a calculated one, made by putting other elements into a structure from the Materials Project or the Crystallography Open Database and relaxing it with the learned potential PET-OMat"}, "values": {"electron_mass_mₑ": 0.61, "electron_masses_by_direction_mₑ": {"in the ab plane": 0.7, "along c": 0.48}, "electron_density_of_states_mass_mₑ": 0.58, "effective_density_of_conduction_states_at_300_K_per_cm3": 1.1e+19, "conduction_bottom_at": "Γ", "distance_to_the_next_conduction_band_eV": 2.12, "hole_mass_mₑ": 4.9, "hole_masses_by_direction_mₑ": {"in the ab plane": 7.5, "along c": 2.9}, "hole_density_of_states_mass_mₑ": 7.5, "effective_density_of_valence_states_at_300_K_per_cm3": 5.1e+20, "valence_top_at": "Z", "distance_to_the_next_valence_band_eV": 0.0}, "ground_state": {"method": "r²SCAN", "program": "dft", "energy_above_hull_meV_per_atom": 0, "magnetic_order": "none"}, "notes_on_the_results": {"notes": ["Two bands meet at the valence top, to within 5 meV."]}, "run_times": {"this_property": ["r²SCAN single point with band energies, 3 runs (9 atoms, 75 k-points): from 13 s (bands at 40 k-points) to 19 s (bands at 88 k-points) on 4 vCPUs (Intel Xeon), summing to 45 s.", "r²SCAN single point with band energies, 3 runs (9 atoms, 75 k-points): from 6 s (bands at 221 k-points) to 12 s (bands at 320 k-points) on 16 vCPUs (Intel Xeon), summing to 28 s.", "BoltzTraP2, band interpolation and Boltzmann transport (9 atoms, 3 bands, 325 irreducible k-points): 10 s on 4 vCPUs (Intel Xeon).", "Together these used 11 vCPU-minutes."]}}